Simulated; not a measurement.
{"formula": "Tl2TiCl2F4", "space_group": "C2/m", "property": "orbital make-up of the electronic states", "method": {"name": "r²SCAN, with Löwdin's projections of the states", "program": "our DFT code", "known_error": "In our tests on 61 crystals, our DFT code and VASP agreed within 0.05 eV on a centre and 1 point on a share nine times in ten, but another choice of orbitals often changes a share by 10 to 60% of itself, and typically moves a centre by 0.1 eV, or by 0.3 for an early metal's d and 0.7 for a metal's p."}, "notes": ["Our DFT code projects the states on free atoms' orbitals, made orthogonal by Löwdin's method, and our own script averages over energy, so counts and shares are approximate.", "A shell's centre is the mean energy of the middle 80% of its filled states, over all its element's atoms, and its marks are the means around their 10% and 90% points. Its count includes its share of the bonds, so a formally empty shell has one too.", "What a shell has below the lowest energy that is counted, as in the 2s bands of N, O and F, is left out, so its count can be short.", "Energies are from the valence-band top, and states are counted down to −12 eV, or −17 for Tl 6s. A shell may have gaps between its marks, so its centre is a mean and needn't be a level. Weight in a distant band can pull a mark far out, and the centre too.", "The shares of the highest filled and the lowest empty state are means over any states that are degenerate with them. Those within 0.3 eV can differ, since a flatter band nearby can outweigh that state.", "The rest of the states lies in shells that aren't named, such as most elements' outer s, or in no orbital, as between the atoms. Most metals' empty p shells aren't projected on, so their neighbours' counts and shares take in part of that weight.", "These states are calculated without spin–orbit coupling, which would split Tl 6p.", "The remaining notes are on the crystal's structure and ground state.", "The gap of a halide in r²SCAN is typically 25 to 35% too narrow, by our tests."], "structure": {"cell": {"a": 11.573, "b": 6.155, "c": 5.175, "beta": 94.12}, "sites": [["Tl", "4i", 0.3567, 0, 0.3372], ["Ti", "2a", 0, 0, 0], ["Cl", "4i", 0.1865, 0, 0.8182], ["F", "8j", 0.0519, 0.2158, 0.2291]], "relaxed_in": "r²SCAN", "starting_structure": "a calculated one from the Alexandria database"}, "values": {"filled_shells": {"Tl 6s": {"electrons_per_atom": 1.9, "centre_eV": -2.4, "lower_mark_eV": -4.8, "upper_mark_eV": -0.3}, "Tl 6p": {"electrons_per_atom": 0.5, "centre_eV": -2.8, "lower_mark_eV": -4.7, "upper_mark_eV": -1.0}, "Ti 3d": {"electrons_per_atom": 1.9, "centre_eV": -4.02, "lower_mark_eV": -5.0, "upper_mark_eV": -2.3}, "Cl 3p": {"electrons_per_atom": 5.4, "centre_eV": -1.68, "lower_mark_eV": -3.5, "upper_mark_eV": -0.5}, "F 2p": {"electrons_per_atom": 5.5, "centre_eV": -3.4, "lower_mark_eV": -4.8, "upper_mark_eV": -2.1}}, "shares_within_0.3_eV_of_the_valence_band_top_percent": {"Cl 3p": 54, "Tl 6s": 38, "F 2p": 5, "Ti 3d": 2, "Tl 6p": 1, "the rest": 1}, "shares_within_0.3_eV_of_the_conduction_band_bottom_percent": {"Ti 3d": 82, "F 2p": 11, "Cl 3p": 4, "Tl 6p": 2, "the rest": 1}, "shares_of_the_highest_filled_state_percent": {"Cl 3p": 51, "Tl 6s": 45, "F 2p": 3, "the rest": 1}, "shares_of_the_lowest_empty_state_percent": {"Ti 3d": 82, "F 2p": 9, "Tl 6p": 4, "Cl 3p": 3, "the rest": 2}}, "ground_state": {"method": "r²SCAN", "program": "our DFT code", "energy_above_hull_meV_per_atom": 29, "magnetic_order": "none"}, "run_times": {"this_property": ["Our DFT code, r²SCAN single point with density of states (9 atoms, 5×5×5 k-mesh, 1,100-point k-mesh for the density of states): 23 s on 16 vCPUs (Intel Xeon)."]}}